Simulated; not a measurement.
{"formula": "BiSbTeSe2", "space_group": "R3m", "property": "relaxed structure and ground state", "method": {"name": "r²SCAN0", "program": "dft", "in_general": "The crystal is relaxed with density functional theory in a plane-wave PAW code, using r²SCAN0, a hybrid of r²SCAN with a quarter of exact exchange, with spin. DFT starts from a learned potential's guess (PET-MAD or PET-OMat) where that lies near the starting structure, and from the starting structure too where the guess goes far. A few collinear magnetic orders are tried wherever a moment survives, and the relaxation keeps the starting symmetry unless such an order lowers it. All this is at 0 K, for perfectly ordered crystals, without zero-point energy, spin–orbit coupling, a Hubbard U or long-range dispersion forces. Here r²SCAN relaxes each crystal first and searches its magnetic orders. r²SCAN0 then relaxes it again on a coarser k-mesh, and its energy is corrected to the usual mesh by the change that r²SCAN shows between the two. In HSE06, where we tested it, that leaves an error of about 2 meV per atom in an insulator, and up to 20 in a metal. Where both functionals give a crystal no moments and a gap of over 0.15 eV, and r²SCAN shows that the coarser mesh displaces its structure, that is corrected in the same way.", "caveats": ["r²SCAN0 is meant for wide gaps. In our tests, those that it put under 5 eV were 0.8 eV too wide on average.", "Spin–orbit coupling, which is left out, may narrow or close this gap. In our tests on 266 insulators with bismuth, pooled over methods from PBE and r²SCAN to hybrids and G₀W₀, it took 0.45 eV off the gap in the median, and up to 1.7.", "The real crystal has Bi and Sb mixed on one site, and Te and Se on another. This is an ordered model of it, with one element in each plane."]}, "structure": {"cell": {"a": 4.169, "c": 30.523}, "sites": [["Bi", "3a", 0, 0, 0], ["Sb", "3a", 0, 0, 0.2111], ["Te", "3a", 0, 0, 0.8218], ["Se", "3a", 0, 0, 0.3833], ["Se", "3a", 0, 0, 0.6047]], "relaxed_in": "r²SCAN0", "starting_structure": "a calculated one, made by putting other elements into a structure from the Materials Project or the Crystallography Open Database and relaxing it with the learned potential PET-OMat", "before_relaxation": {"space_group": "R3m", "cell": {"a": 4.245, "c": 30.611}, "sites": [["Bi", "3a", 0, 0, 0], ["Sb", "3a", 0, 0, 0.2125], ["Te", "3a", 0, 0, 0.8232], ["Se", "3a", 0, 0, 0.3838], ["Se", "3a", 0, 0, 0.6046]]}}, "values": {"volume_Å3_per_atom": 30.62, "density_g_per_cm3": 6.68, "formation_energy_eV_per_atom": -0.287, "band_gap_eV": 1.53, "least_direct_gap_eV": 1.53, "magnetic_order": "none"}, "notes_on_the_results": {"notes": ["Relaxed BiSbTeSe₂: space group R3m, 5 atoms in the primitive cell, 30.62 Å³ per atom, 6.68 g/cm³", "Neighbours: Bi has 6 Se (3 at 2.85 and 3 at 3.06 Å) [BiSe₆ octahedron, angles 86 to 94°]. Sb has 3 Te at 2.95 Å and 3 Se at 3.03 Å [SbTe₃Se₃ octahedron]. Te has 3 Sb at 2.95 Å. Se1 has 3 Bi at 2.85 Å. Se2 has 3 Sb at 3.03 Å and 3 Bi at 3.06 Å.", "The strongest bonds, judged by their lengths, form layers, and the shortest contact between those is Te–Se at 4.01 Å.", "Formation energy: −0.287 eV per atom, from rhombohedral Bi (space group R-3m), rhombohedral Sb (space group R-3m), trigonal Te (space group P3_121) and trigonal Se (space group P3_121).", "Magnetism: no moments.", "r²SCAN had relaxed the crystal to 31.17 Å³ per atom.", "Band gap (r²SCAN0): 1.53 eV, direct, at Γ. Spin–orbit coupling, which is left out, may narrow or close this gap. In our tests on 266 insulators with bismuth, pooled over methods from PBE and r²SCAN to hybrids and G₀W₀, it took 0.45 eV off the gap in the median, and up to 1.7. On this structure r²SCAN's gap is 0.74 eV, and direct. r²SCAN0 is meant for wide gaps. In our tests, those that it put under 5 eV were 0.8 eV too wide on average."]}, "run_times": {"this_calculation": ["r²SCAN single point, 5 runs (5 atoms): from 5 s (64 k-points) to 11 s (100 k-points, spin-polarised) on 4 vCPUs (AMD EPYC), summing to 40 s.", "r²SCAN relaxation, 4 runs (5 atoms): from 13 s (64 k-points, 8 steps) to 32 s (392 k-points, 8 steps) on 4 vCPUs (AMD EPYC), summing to 97 s.", "r²SCAN0 relaxation (5 atoms, 64 k-points, 7 steps): 48 s on 16 vCPUs (AMD EPYC).", "r²SCAN0 single point, 2 runs (5 atoms): 12 s (100 k-points) and 18 s (64 k-points) on 16 vCPUs (AMD EPYC).", "r²SCAN single point with band energies, 3 runs (5 atoms, 169 k-points): from 7 s (bands at 14 k-points) to 13 s (bands at 88 k-points) on 4 vCPUs (AMD EPYC), summing to 27 s.", "r²SCAN0 single point with band energies (5 atoms, 100 k-points, bands at 5 k-points): 29 s on 16 vCPUs (Intel Xeon).", "Together these used 39 vCPU-minutes."]}}